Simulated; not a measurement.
{"formula": "SrZnAsF", "space_group": "P4/nmm", "property": "point defect", "of": {"defect": "As on F's site"}, "method": {"name": "HSE06 supercell at one k-point, with the atoms held where r²SCAN left them after a search in PBEsol, and corrected for its size", "program": "VASP 6.6.1, with our DFT code for the band gap and the permittivities, and pydefect 0.10.1 for the correction", "known_error": "This sort of defect wasn't checked systematically, but donors' levels deeper than 0.1 eV were 0.3 eV from measured ones on average, and anion vacancies' 0.5 eV; it binds localised holes less deeply than our study in r²SCAN, by up to 2 eV in the widest gaps."}, "notes": ["Charges from +2 to −2 were calculated, in a supercell of 64 atoms whose images lie 11.6 Å apart. There, at one mean-value k-point, away from Γ, VASP relaxed 21 defect structures with PBEsol, and then, with r²SCAN, the best at each charge that the defect held. A relaxation stops, often at its first step in the second functional, once it is predicted to gain under 4 meV more in the first or 8 meV in the second, and that gain is counted. One that runs out of steps may have up to 50 meV left. The size correction (after Kumagai and Oba) uses a static permittivity of 13.1 to 17.0 by axis.", "VASP then ran HSE06 on six of the defect's structures and on the perfect cell, with the atoms held. Those are the states that were stable in r²SCAN or might become so, and the hybrid hasn't tested any other charge. The valence-band top is the perfect cell's highest level, moved by r²SCAN's step from its k-point to the true top, and the gap of 1.5 eV is HSE06's by our DFT code."], "caution": "Some of these results are doubtful; see the notes after them.", "values": {"host_band_gap_eV": 1.5, "stable_charges": [2, 1, 0, -1], "transition_levels": [{"charges": "+2/+1", "above_valence_band_eV": 0.55, "below_conduction_band_eV": 0.95}, {"charges": "+1/0", "above_valence_band_eV": 0.59, "below_conduction_band_eV": 0.91}, {"charges": "0/-1", "above_valence_band_eV": 1.47, "below_conduction_band_eV": 0.03}]}, "structure": {"origin_choice": 2, "cell": {"a": 4.099, "c": 9.124}, "sites": [["Sr", "2c", 0.25, 0.25, 0.3468], ["Zn", "2a", 0.75, 0.25, 0], ["As", "2c", 0.25, 0.25, 0.8318], ["F", "2b", 0.75, 0.25, 0.5]], "relaxed_in": "r²SCAN", "starting_structure": "a calculated one from the Materials Project"}, "ground_state": {"method": "r²SCAN", "program": "our DFT code", "energy_above_hull_meV_per_atom": 0, "magnetic_order": "none"}, "notes_on_the_results": {"notes": ["As the Fermi level rises through the gap, the defect's charge goes from +2 to +1, then 0, then −1. (+2/+1) lies 0.55 eV above the valence-band top and 0.95 eV below the conduction-band bottom. (+1/0) lies 0.59 eV above the valence-band top and 0.91 eV below the conduction-band bottom. (0/−1) lies 1.47 eV above the valence-band top and 0.03 eV below the conduction-band bottom.", "Counting from the valence-band top, the study from r²SCAN's energies, in the same gap, has (+2/+1) at 0.51 eV; (+1/0) at 0.58 eV; (0/−1) unsettled at 1.32 eV. That study's energy at a charge of −1 isn't plain r²SCAN's, whose self-interaction tends to spread a carrier. The trapped hole's energy is taken from its orbital, as calculated in the same structure without that carrier.", "At a charge of −1, with one unpaired electron and 66% of the atoms' spin on one As, it has 4 Sr at 2.74 to 2.79 Å and 4 F at 3.09 Å, where F had 4 Sr at 2.48 Å and 4 F at 2.90 Å. At a charge of 0, it has 1 Zn at 2.35 Å, 2 As at 2.65 Å and 2 Sr at 2.78 to 2.82 Å, where F had 4 Sr at 2.48 Å and 4 F at 2.90 Å (of which 2 Sr are now 4.06 Å away and 4 F are now 3.67 Å away), and lies 2.2 Å off the site. At a charge of +1, with one unpaired electron and 62% of the atoms' spin on three As, it has 1 Zn at 2.54 Å, 2 As at 2.56 Å and 2 Sr at 2.78 to 2.82 Å, where F had 4 Sr at 2.48 Å and 4 F at 2.90 Å (of which 2 Sr are now 3.85 Å away and 4 F are now 3.53 Å away), and lies 2.0 Å off the site, and 2 Sr atoms have moved 0.7 Å away from the defect's site. At a charge of +2, it has 2 As at 2.45 Å and 2 Sr at 2.76 to 2.80 Å, where F had 4 Sr at 2.48 Å and 4 F at 2.90 Å (of which 2 Sr are now 3.53 Å away and 4 F are now 3.34 to 3.36 Å away), and lies 1.6 Å off the site, and 2 Sr atoms have moved 0.7 Å away from the defect's site.", "With self-interaction taken out, the study in r²SCAN traps a hole 1.66 eV from the valence-band top, at a charge of −1. Methods can differ by half an eV or more on such a carrier, even on one structure.", "Not every starting structure settled in the search for a distortion that traps a hole at a charge of −2, so a lower state at a charge of −1 may have been missed.", "At a charge of 0 and +1 it has moved so far that it is really an interstitial beside a vacancy. Only the nearest neighbours are listed, so longer bonds may be left out.", "The charge +1 is stable by only 0.02 eV, which is within this method's error, so it may not be stable at all. The level (0/−1) lies so near the conduction-band bottom that the charge −1 may not be stable.", "The remaining notes are on the crystal's structure and ground state.", "At its size, the gap in r²SCAN is typically 20 to 40% too narrow, by our tests, and can be under half the real one."]}, "run_times": {"this_property": ["Our DFT code, r²SCAN single point (8 atoms, 64 k-points): 6 s on 4 vCPUs (AMD EPYC).", "Our DFT code, HSE06 single point (8 atoms, 147 k-points): 24 s on 16 vCPUs (AMD EPYC).", "Our DFT code, r²SCAN single point with band energies (8 atoms, 128 k-points, bands at 4 k-points): 12 s on 4 vCPUs (Intel Xeon).", "Our DFT code, r²SCAN DFPT Γ-point phonons, permittivity and Born charges with their ground state (8 atoms, 144 k-points, 1,152-point k-mesh for the density and further k-points of its own for the field's response): 74 s on 16 vCPUs (AMD EPYC).", "pydefect, finite-size charge corrections, 35 runs: 2 to 6 s each on 4 vCPUs, summing to 86 s.", "Its runs, timed or not, include those on the perfect crystal, and the semilocal search for the defect's structures."]}}